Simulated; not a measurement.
{"subject": "Segregation of Cl to the coincidence interface of Cu(111) with Ti(0001)", "series": ["Guests at the coincidence interface of Cu(111) with Ti(0001), in which the guest changes", "Cl at the interfaces of Cu (fcc), in which the other material or the faces that meet changes"], "method": "Plane-wave PAW r²SCAN, at a cutoff of 450 eV, with no spin–orbit coupling, zero-point energy or entropy. The periodic cell has 120 sites and one guest for every 0.66 nm² of the interface, 8.8 Å from its images. Its size is fixed, and its second interface, whose atoms are held, is 14.7 Å away across the Cu. The learned potential PET-MAD proposed forms at the interface from 47 starts. r²SCAN relaxed 6 of those forms, mostly the likeliest to be lowest. The perfect crystal, in a cell of 108 sites, was searched likewise. The starts had the guest both on sites and in holes, and an atom that it replaces goes to the perfect crystal. A guest beside a vacancy wasn't tried, and a large one may lie lower there. Nor was it tried on the sites of the Ti or inside that, where it may lie lower. Relaxations ran to 0.015 eV/Å, looser than the program's default, on 6 k-points with a Gaussian smearing of 0.25 eV. Each energy is a single point on 35 k-points, at a smearing of 0.15 eV, with a search for lower electronic states, extrapolated to no smearing. In those the program solves a few k-points and interpolates to the rest, which isn't its default, and the search's trials take a coarser mesh. The other cells' meshes are about as dense. The other methods are such single points on r²SCAN's lowest structures, scaled to their own volume of Cu: PBEsol (390 eV, lengths × 0.9964) and RPBE (390 eV, lengths × 1.0269). Neighbours are an element's atoms up to 1.25 times as far as its nearest. A Bader charge is left out where the program warned that the basins are ill-defined. A segregation energy is a form's energy less that of the guest's lowest form in the perfect crystal, so a negative one means that the interface binds it. Whether the guest would dissolve or precipitate isn't tested.", "known_errors": "In our tests on 6 cases at interfaces, twice the area moved the lowest segregation energy by 0.04 eV on average (8% of the mean size, and at most 0.11 eV), and the change in the work of separation by 0.07 eV on average (8% of the mean size, and at most 0.18 eV). Harder searches on other potentials found a form over 0.05 eV lower, in the bulk or at the interface, in none of 20 random cases, and on the faces in 4 of 20. None of those tests had a compound wire or SiO2. ", "lab_check": "Too few measurements could be compared to pass or fail our segregation energies at interfaces. Against the only one, a loosely measured enthalpy at Al's interface with Al₂O₃, r²SCAN bound the guest too weakly, by 57% of the measured size.", "clean_interface": {"method": "r²SCAN", "surface_cells_of_wire_and_partner": [4, 3], "angle_between_their_shortest_lattice_vectors_deg": 30.0, "wire_strain_percent": 0, "partner_principal_strains_percent": [-0.6, -0.6], "wire_thickness_A": 14.7, "partner_thickness_A": 9.2, "wire_atoms_in_a_full_layer": 12, "wire_atoms_added_at_the_interface": 0, "wires_outer_layers": [{"atoms": 12, "spacing_from_the_partners_first_layer_A": 2.27}], "pairs_across_the_interface": {"Cu-Ti": {"shortest_A": 2.49, "within_3.5_A": {"pairs_per_nm2": 54.2, "mean_A": 2.88}}}, "work_of_separation_J_m2": 3.37, "work_of_parting_one_layer_within_the_wire_J_m2": 2.93, "found_by": "learned potentials' searches over translations and the number of the wire's atoms, with the lowest forms relaxed in r²SCAN. The orientation and termination were chosen, and the interface was kept sharp."}, "in_the_perfect_crystal": [{"form": "in place of Cu", "r²SCAN": {"site_without_the_guest": {"neighbours": "12 Cu at a mean 2.53 Å", "Voronoi_volume_A3": 11.4}, "guest_to_neighbours_A": {"Cu": [2.61, 2.61, 2.61, 2.61, 2.61, 2.61, 2.61, 2.61, 2.61, 2.61, 2.61, 2.62]}, "guest_Voronoi_volume_A3": 12.6, "largest_move_of_the_host_A": 0.09, "guest_Bader_charge_e": -0.61, "guest_Hirshfeld_moment_muB": 0.0}, "PBEsol": {"guest_Hirshfeld_moment_muB": 0.0}, "RPBE": {"guest_Hirshfeld_moment_muB": 0.0}}], "at_the_interface": [{"form": "in place of Cu, 0.4 Å from the plane (the roomiest site)", "such_places_per_nm2": 13.55, "r²SCAN": {"site_without_the_guest": {"neighbours": "9 Cu at a mean 2.54 Å and 1 Ti at a mean 2.49 Å", "Voronoi_volume_A3": 12.5}, "guest_off_that_site_A": 0.9, "guest_to_neighbours_A": {"Cu": [2.26, 2.58, 2.61], "Ti": [2.3, 2.46, 2.46]}, "guest_Voronoi_volume_A3": 13.9, "largest_move_of_the_host_A": 0.24, "guest_Hirshfeld_moment_muB": 0.0, "segregation_energy_eV": -1.34}, "PBEsol": {"guest_Hirshfeld_moment_muB": 0.0}, "RPBE": {"guest_Hirshfeld_moment_muB": 0.0}}, {"form": "in place of Cu, 0.5 Å from the plane", "such_places_per_nm2": 4.52, "r²SCAN": {"site_without_the_guest": {"neighbours": "9 Cu at a mean 2.55 Å and 3 Ti at a mean 2.75 Å", "Voronoi_volume_A3": 12.3}, "guest_off_that_site_A": 0.6, "guest_to_neighbours_A": {"Ti": [2.41, 2.41, 2.42], "Cu": [2.59, 2.59, 2.61, 2.77, 2.79, 2.8, 3.16, 3.17, 3.17]}, "guest_Voronoi_volume_A3": 13.6, "largest_move_of_the_host_A": 0.12, "guest_Hirshfeld_moment_muB": 0.0, "segregation_energy_eV": -1.01}}, {"form": "in place of Cu, 3.2 Å from the plane (the tightest site)", "such_places_per_nm2": 13.55, "r²SCAN": {"site_without_the_guest": {"neighbours": "12 Cu at a mean 2.54 Å", "Voronoi_volume_A3": 11.5}, "guest_off_that_site_A": 0.31, "guest_to_neighbours_A": {"Cu": [2.48, 2.49, 2.54, 2.55, 2.57, 2.58, 2.65, 2.69, 2.73, 2.73, 2.8, 2.86]}, "guest_Voronoi_volume_A3": 12.8, "largest_move_of_the_host_A": 0.29, "guest_Bader_charge_e": -0.61, "guest_Hirshfeld_moment_muB": 0.0, "segregation_energy_eV": -0.23}}, {"form": "interstitial, on the plane", "such_places_per_nm2": 13.55, "r²SCAN": {"nearest_site_of_the_clean_cell_A": 1.48, "guest_to_neighbours_A": {"Cu": [2.16, 2.19, 2.42], "Ti": [2.24, 2.29, 2.29]}, "guest_Voronoi_volume_A3": 11.6, "largest_move_of_the_host_A": 0.69, "guest_Hirshfeld_moment_muB": 0.0, "segregation_energy_eV": -0.18}}, {"form": "interstitial, 0.2 Å from the plane, towards the Ti", "such_places_per_nm2": 4.52, "r²SCAN": {"nearest_site_of_the_clean_cell_A": 1.94, "guest_to_neighbours_A": {"Cu": [2.28, 2.29, 2.29], "Ti": [2.29, 2.29, 2.29]}, "guest_Voronoi_volume_A3": 12.3, "largest_move_of_the_host_A": 0.36, "guest_Hirshfeld_moment_muB": 0.04, "segregation_energy_eV": -0.12}}], "lowest_form": {"segregation_energy_eV": {"r²SCAN": -1.34, "PBEsol": -1.33, "RPBE": -1.28}, "agreement": "The methods agree on the sign. In r²SCAN, PBEsol and RPBE the interface binds the guest. They span 0.06 eV, or 4% of the largest."}, "cohesion": {"method": "The cell is parted between its two materials by 13 Å of vacuum, with a dipole correction, and relaxed. The change in the work of separation is the guest's energy on the faces less that in its lowest form at the interface (Rice and Wang's measure), so a positive one strengthens it and a negative one embrittles it. This is ideal brittle parting, with no plasticity, and it matters only as far as the guest gathers there. r²SCAN relaxed 5 of the potential's forms on the faces. The two materials stay joined at the cell's second interface.", "lab_check": "This sort missed its lab check, of the sign of a guest's effect on adhesion. With the guest in the lowest form that counted on either face, r²SCAN (in some cases r²SCAN+rVV10) had the right sign in 12 of 13 cases where it lowers a measured adhesion, and in 6 of 11 where it raises one (3 of 11 before we found values on oxides' faces unsound, and stopped counting them). With the guest kept on the wire's face those were 9 of 13 and 9 of 11. Most of the measurements are loose, and a bare face can be far more reactive than a real one.", "doubts": ["Some of these results are doubtful; see the notes after them."], "with_the_guest_on_the_face_of_the_wire": {"form": "added, 1.9 Å beyond the outermost plane of the face of Cu", "r²SCAN": {"guest_to_neighbours_A": {"Cu": [2.36, 2.36, 2.36]}, "largest_move_of_the_host_A": 0.1, "guest_Hirshfeld_moment_muB": 0.0, "change_in_work_function_eV": 0.1, "segregation_energy_eV": -3.8}, "PBEsol": {"guest_Hirshfeld_moment_muB": 0.0}, "RPBE": {"guest_Hirshfeld_moment_muB": 0.0}, "change_in_work_of_separation_eV_per_guest": {"r²SCAN": -2.47, "PBEsol": -2.24, "RPBE": -2.14}, "at_this_coverage": {"r²SCAN": {"J_m2": -0.6, "percent_of_the_clean_work": -17.7}}, "agreement": "The methods agree on the sign. In r²SCAN, PBEsol and RPBE it lowers the work of this parting, which isn't the easiest. They span 0.33 eV, or 13% of the largest."}, "with_the_guest_on_the_face_of_the_other_material": {"form": "added, 1.9 Å beyond the outermost plane of the face of Ti", "r²SCAN": {"guest_to_neighbours_A": {"Ti": [2.5, 2.5, 2.5]}, "largest_move_of_the_host_A": 0.08, "guest_Hirshfeld_moment_muB": 0.14, "change_in_work_function_eV": 0.01, "segregation_energy_eV": -5.42}, "PBEsol": {"guest_Hirshfeld_moment_muB": 0.05}, "RPBE": {"guest_Hirshfeld_moment_muB": 0.1}, "change_in_work_of_separation_eV_per_guest": {"r²SCAN": -4.08, "PBEsol": -3.93, "RPBE": -3.82}, "at_this_coverage": {"r²SCAN": {"J_m2": -0.98, "percent_of_the_clean_work": -29.2}}, "agreement": "The methods agree on the sign. In r²SCAN, PBEsol and RPBE it lowers the work of separation of the interface. They span 0.26 eV, or 6% of the largest."}, "notes_on_the_results": {"doubts": ["In r²SCAN, PBEsol and RPBE, on the faces, the cell without the guest is magnetic, and the guest can change its moments.", "The clean Cu parts more easily within itself, so this isn't where the joint would break, and its own atoms may also gain by staying on the other face."]}}, "structure": {"about": "The lowest form at the interface, relaxed in r²SCAN, in Å, from the guest outwards. The interface is normal to z.", "cell": [[7.585, 4.379, 0.0], [-7.585, 4.379, 0.0], [0.0, 0.0, 23.902]], "atoms": "Cl 0.00 0.00 0.00; Cu 1.04 -1.85 -0.77; Ti -0.80 1.40 1.65; Ti -0.71 -1.72 1.60; Ti 1.86 -0.24 1.59; Cu 2.37 0.64 -0.79; Cu -1.76 -1.77 -0.76; Cu 0.87 2.76 -0.78; Cu -2.84 0.63 -0.78; Cu -0.31 -0.96 -2.84; Cu -1.57 2.71 -0.67; Cu 0.97 1.26 -2.85; Cu -1.55 1.26 -2.82; Ti 1.84 2.76 1.56; Ti -3.32 -0.22 1.55; Cu 2.22 -0.92 -2.84; Cu 3.41 -1.66 -0.75; Cu -0.28 -3.81 -0.77; Ti 1.80 -3.10 1.59; Cu -2.84 -0.91 -2.81; Ti 0.97 1.27 3.78; Ti -1.60 -0.20 3.78; Ti 0.96 -1.65 3.82; Cu 0.97 -3.14 -2.86; Cu -0.33 3.43 -2.84; Cu -4.12 -1.63 -0.66; Cu -1.57 -3.13 -2.84; Cu 3.52 1.27 -2.84; Ti 4.31 1.32 1.56; Cu 4.81 0.40 -0.73; Ti 4.37 -1.65 1.56; Cu 0.96 -0.21 -4.89; Ti -1.59 2.77 3.87; Cu -1.57 -0.20 -4.88; Cu -4.11 1.25 -2.84; Ti 3.49 -0.19 3.80; Ti -1.58 -3.12 3.81; Cu -0.31 1.98 -4.89; Cu -5.31 0.44 -0.72; Cu -0.30 -2.40 -4.91; Cu 4.76 -0.96 -2.82; Ti -4.09 1.28 3.79; Cu 2.23 1.98 -4.91; Ti -4.11 -1.64 3.83; Cu 2.23 -2.39 -4.91; Cu -2.84 1.99 -4.90; Cu 3.49 -0.21 -4.89; Cu -2.83 -2.38 -4.90; Cu -5.36 -0.96 -2.83; Ti -0.74 1.28 6.21; Cu -4.10 -0.21 -4.89; Ti -0.72 -1.65 6.21; Ti 1.79 -0.20 6.21; Cu -0.31 0.53 -6.95; Ti 6.82 -0.23 1.55; Ti 1.80 2.73 6.21; Ti -3.26 -0.20 6.21; Ti 1.79 -3.10 6.21; Cu 0.96 -1.66 -6.96; Cu 2.22 0.52 -6.95; Cu -1.57 -1.66 -6.95; Cu -2.84 0.53 -6.94; Cu 0.95 2.72 -6.95; Cu -1.57 2.72 -6.95; Ti -6.66 -0.20 3.79; Ti 4.32 1.28 6.21; Ti 4.33 -1.65 6.22; Cu 6.01 -0.20 -4.90; Cu 3.49 -1.66 -6.96; Cu -0.31 -3.85 -6.96; Cu -6.63 -0.21 -4.89; Cu -4.10 -1.66 -6.96; Cu 4.75 0.53 -6.95; Ti 0.95 1.27 8.44; Ti -1.58 -0.19 8.44; Ti 0.95 -1.65 8.45; Cu -5.37 0.52 -6.96; Ti -1.58 2.73 8.45; Cu -0.31 -0.93 -9.02; Ti 3.48 -0.19 8.44; Ti -1.58 -3.11 8.44; Cu 0.95 1.26 -9.00; Cu -1.57 1.26 -9.01; Ti 6.85 -0.19 6.22; Cu 2.22 -0.93 -9.02; Ti -4.11 1.27 8.44; Cu -2.84 -0.93 -9.02; Ti -4.11 -1.65 8.45; Cu 0.95 -3.12 -9.02; Cu -1.57 -3.12 -9.00; Cu -0.31 3.45 -9.02; Cu 3.48 1.26 -9.02; Cu -4.10 1.26 -9.00; Cu 4.75 -0.93 -9.02; Cu -5.37 -0.93 -9.02; Cu -0.31 0.54 10.68; Ti -6.64 -0.19 8.44; Cu 2.21 0.55 10.68; Cu -1.59 -1.65 10.68; Cu 0.95 -1.65 10.89; Cu 0.94 2.73 10.68; Cu -2.84 0.55 10.68; Cu 0.95 -0.18 -11.06; Cu -1.58 -0.19 -11.10; Cu -0.30 1.98 -11.06; Cu -0.33 -2.39 -11.06; Cu -1.58 2.73 10.89; Cu 3.47 -1.65 10.68; Cu -0.32 -3.83 10.68; Cu 2.20 1.98 -11.06; Cu 2.23 -2.39 -11.06; Cu -2.86 1.99 -11.06; Cu 3.48 -0.20 -11.10; Cu -2.82 -2.39 -11.06; Cu 4.75 0.54 10.68; Cu -4.11 -1.65 10.89; Cu -4.11 -0.18 -11.06; Cu -5.37 0.54 10.68; Cu 6.01 -0.17 -11.06; Cu -6.63 -0.20 -11.10"}, "notes_on_the_results": {"doubts": ["A form at the interface that relaxed about 0.7 eV lower isn't counted, since in it the guest had moved into a grain."]}, "run_times": ["relaxations with the learned potential PET-MAD, which propose the guest's sites, 3 runs (108 to 120 atoms): 127 to 211 s each on 16 vCPUs (AMD EPYC).", "r²SCAN relaxation, 13 runs (108 to 121 atoms): 95 to 895 s each on 8 vCPUs (AMD EPYC, Intel Xeon).", "r²SCAN single point, with a search for lower electronic states, in the DFT code, 7 runs (108 to 121 atoms): 354 to 3,196 s each on 16 vCPUs (AMD EPYC).", "r²SCAN single point, with a search for lower electronic states, in the DFT code, 2 runs (108 to 120 atoms): 31 to 118 s each on one H200.", "PBEsol stresses of the perfect crystal, for its lattice, in the DFT code (1 atoms): 4 s on 16 vCPUs (AMD EPYC).", "PBEsol single point, with a search for lower electronic states, in the DFT code, 2 runs (108 atoms): 428 to 451 s each on 8 vCPUs (AMD EPYC).", "RPBE stresses of the perfect crystal, for its lattice, in the DFT code (1 atoms): 5 s on 16 vCPUs (AMD EPYC).", "RPBE single point, with a search for lower electronic states, in the DFT code, 2 runs (108 atoms): 426 to 662 s each on 8 vCPUs (AMD EPYC).", "PBEsol single point, with a search for lower electronic states, in the DFT code, 5 runs (120 to 121 atoms): 292 to 2,489 s each on 16 vCPUs (AMD EPYC, AMD EPYC 9R45, Intel Xeon).", "RPBE single point, with a search for lower electronic states, in the DFT code, 6 runs (120 to 121 atoms): 772 to 3,746 s each on 16 vCPUs (AMD EPYC, Intel Xeon, Intel Xeon Platinum 8488C).", "r²SCAN relaxation (120 atoms): 27 s on one H200.", "r²SCAN relaxation, 6 runs (120 to 121 atoms): 544 to 2,043 s each on 16 vCPUs (AMD EPYC, AMD EPYC 9755, Intel Xeon, Intel Xeon 6975P-C).", "r²SCAN single point, with a search for lower electronic states, in the DFT code, 4 runs (120 to 121 atoms): 718 to 1,929 s each on 32 vCPUs (AMD EPYC, AMD EPYC 9755, Intel Xeon).", "PBEsol single point, with a search for lower electronic states, in the DFT code (120 atoms): 36 s on one H100."]}